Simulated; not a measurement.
{"fragment": "SiH2I2", "formula": "SiH2I2", "covered_by": "N(CH3)2*, 5 in the cell, or 4.0 a nm²", "face": "tetragonal MoSi₂(112)", "about": "Part of a network of reactions for the thermal atomic layer deposition of MoSi2 on itself. The slab was cut from the crystal at rev-vdW-DF2's lattice (a = 3.215, c = 7.867 Å), and is 8.3 Å thick, with its lowest 57% of atoms held and Si outermost. In rev-vdW-DF2 it had the lowest surface energy of 19 endings of 9 low-index faces that aren't polar, each in its smallest cell, at chemical potentials midway between those of the film's equilibria with its two neighbouring solids. In rev-vdW-DF2's tests of this slab with Cl, CO and an adatom, a finer k-mesh than the energies' moved an energy of adsorption by up to 0.02 eV (1.8%), a wider cell (where the site was the same) by 0.03 eV (2.3%), and more held layers by 0.09 eV (7.4%), where the percentages are of those energies' mean size. Its outer atoms shift off their symmetric places, in patterns that lie within 0.02 eV a cell of one another. The film is taken to be this form of the crystal, though it may grow in another, or be amorphous.", "method": "Plane-wave PAW DFT in our DFT code. rev-vdW-DF2 made the structures and vibrations, from starts that learned potentials proposed, and r²SCAN+rVV10, optB88-vdW and RPBE are single points on those structures. optB88-vdW is close kin to rev-vdW-DF2, so their agreement shows little. RPBE has no dispersion, so it binds large fragments too weakly, to the slab and to each other. A star marks what is adsorbed. Energies are electronic, with no zero-point energy unless they say so. PET-MAD ran with D3 dispersion. The slab is Mo24Si60, with its lowest 48 atoms held, in a cell of 1.24 nm² by 30 Å, with a dipole correction. Its k-mesh is 2×2 shifted for structures and 3×3 for energies, which are extrapolated from a Gaussian smearing of 0.2 eV. Each energy had a search for lower electronic states. rev-vdW-DF2's also tested for a magnet, and the other methods have spin only where it found one. In a bond or a structure the slab's atoms are marked (s) and the layer's (l), and z is from the slab's highest atom under the layer alone. Atoms count as bonded within 1.22 times the sum of their covalent radii plus 0.1 Å, and hollows of different stacking aren't told apart. Wavenumbers are with the slab held still, so by the reduced mass the stretch of a bond to one of its atoms is too low, by up to about half where that atom is much the lighter. The layer is held still too, so the stretch of a heavy atom's bond to one of its light atoms can be several times too low. The layer's copies are spectators, and whatever the equation names is added to them. Every structure has that same count, which stay whole on the slab but are arranged anew, and its energy is taken against the layer alone, as its own search arranged it, which needn't be the lowest way. What is added can squeeze the spectators into the rest of a small cell, which can cost more than on a wide face at this coverage. Only a metal atom that is added, bare or in a complex, may bond to spectators, and not if one of its ligands is their like. Any other bond to one counts as another species, and so as another step. Whether such a layer would form, or last at a process's temperature, isn't tested here.", "the_layer_alone_in_rev-vdW-DF2": {"copies_by_their_bonds": {"N to 1 Si": 5}}, "known_errors": ["Against 9 binding energies of H, O and small molecules on Ru, Rh and Ir, derived from measurements, the mean absolute error was 0.33 eV (29% of the mean size) in rev-vdW-DF2, 0.49 (43%) in r²SCAN+rVV10, 0.33 (29%) in optB88-vdW and 0.29 (25%) in RPBE. In rev-vdW-DF2, all of them were too strong. RPBE's error is mostly that of NH₃ and two alkanes, which it binds too weakly or not at all. In rev-vdW-DF2, 7 differences between them of over 0.2 eV (0.61 on average) were 25% off, and 100% had the right sign. So rev-vdW-DF2 missed our pass mark (0.2 eV and 25%, with differences under 50% off and 85% right in sign). Trends between faces are barely tested. No measured case had a halogen, a precursor or a large ligand, or was on Mo or a compound.", "That check is of clean faces. Among spectators only two values were checked, water's binding among O on Ru and CO's barrier to burning among O on Rh (with 0.44 of a layer, against the measured 0.5), and the mean absolute error was 0.18 eV (20% of the mean size) in rev-vdW-DF2, 0.33 (37%) in r²SCAN+rVV10, 0.18 (21%) in optB88-vdW and 0.27 (30%) in RPBE. These are too few for a pass.", "A lower arrangement may exist. A fragment that is no step's reactant has seldom had such a start.", "Of 161 random states and tops on covered faces, a search twice as long from another seed found one lower by over 0.1 eV for 29 (18%), by 1.12 eV at most, and only a higher one for 25. It found one for 1 of the 2 that had none.", "In 14 random cases with no spin in the narrower cells, VASP's r²SCAN+rVV10 gave the saddles' heights over their two ends within 0.008 eV of this program's on average (1.0% of their mean size), and 0.04 eV at worst."], "search": "The learned potential PET-MAD relaxed 56 starts, and then 32 changes to the lowest. The starts brought the free molecule down onto the layer or into a hole in it, or took its poses from the clean face, so a lower form may lie behind a barrier. Some were set aside, as one of the slab's atoms left its site (2 starts). Another learned potential relaxed the lowest again. DFT relaxed 5 of the proposed structures.", "reaction": "SiH2I2(g) → SiH2I2*", "its_energy_eV": {"covered": {"rev-vdW-DF2": -0.41, "r²SCAN+rVV10": -0.43, "optB88-vdW": -0.57, "RPBE": 0.22, "range": "0.79 eV, 194% of their mean size (0.16 eV without RPBE)", "signs": "differ, but only by RPBE's"}, "clean": {"rev-vdW-DF2": -0.64, "r²SCAN+rVV10": -0.65, "optB88-vdW": -0.71, "RPBE": 0.17}}, "rise_from_the_clean_face_eV": {"rev-vdW-DF2": 0.23, "r²SCAN+rVV10": 0.21, "optB88-vdW": 0.14, "RPBE": 0.04, "range": "0.19 eV, 123% of their mean size (0.09 eV without RPBE)", "signs": "agree"}, "in_rev-vdW-DF2": {"bonded": "it lies clear of the slab", "bonded_on_the_clean_face": "no bond to the slab", "bonds_to_the_slab_Å": "none, and the nearest contact is 3.56 Å", "own_bonds_Å": {"I1–Si2": 2.46, "Si2–H3": 1.49, "Si2–H4": 1.49, "Si2–I5": 2.46}, "bader_charge_e": 0.01, "bader_charges_e": {"I1": -0.51, "Si2": 2.27, "H3": -0.62, "H4": -0.62, "I5": -0.51}, "work_function_eV": {"the_layer_alone": 3.76, "with_it": 3.99}, "wavenumbers_cm-1": "13 17 21 25 31 59 81 310 374 484 644 758 891 2150 2186", "to_the_nearest_spectators_Å": ["Si2–H(l) 3.12", "H4–H(l) 3.23", "I5–H(l) 3.47"], "structure_Å": "I1 0.00 0.00 5.81; Si2 -0.68 -2.05 4.64; H3 0.05 -2.13 3.34; H4 -2.15 -2.00 4.44; I5 -0.14 -4.04 5.96; H(l) -1.56 -0.26 2.24; H(l) -5.04 -2.79 3.25; H(l) 1.04 -4.60 2.74"}, "run_times": ["a search for a fragment's layers with the learned potential PET-MAD (165 atoms): 3,953 s on 16 vCPUs (AMD EPYC).", "anneals by molecular dynamics, and relaxations with a learned potential, and not DFT (129 atoms): 100 s on one shared H100.", "relaxations with a learned potential, and not DFT, 2 runs (129 to 134 atoms): 1 to 2 s each on one shared H100.", "rev-vdW-DF2 relaxation of a slab in our DFT code, 9 runs (129 to 134 atoms): 151 to 287 s each on 16 vCPUs (AMD EPYC, Intel Xeon).", "rev-vdW-DF2 single point on a slab in our DFT code, with a search for lower electronic states, 4 runs (129 to 134 atoms): 21 to 335 s each on 16 vCPUs (AMD EPYC).", "a search for a fragment's poses with the learned potential PET-MAD (89 atoms): 543 s on 16 vCPUs (AMD EPYC).", "a search for a fragment's poses among spectators with the learned potential PET-MAD (134 atoms): 762 s on 16 vCPUs (AMD EPYC).", "r²SCAN+rVV10 single point on a slab in our DFT code, with a search for lower electronic states, 2 runs (129 to 134 atoms): 156 to 206 s each on 16 vCPUs (AMD EPYC, Intel Xeon).", "optB88-vdW single point on a slab in our DFT code, with a search for lower electronic states, 2 runs (129 to 134 atoms): 72 to 106 s each on 16 vCPUs (AMD EPYC, Intel Xeon).", "RPBE single point on a slab in our DFT code, with a search for lower electronic states, 2 runs (129 to 134 atoms): 71 to 253 s each on 16 vCPUs (Intel Xeon).", "rev-vdW-DF2 force constants of an adsorbate by finite differences in our DFT code (134 atoms): 478 s on 16 vCPUs (AMD EPYC)."]}